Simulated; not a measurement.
{"formula": "Sr3RhTiO7", "space_group": "I4mm", "property": "Bader charges", "method": {"name": "r²SCAN, with Bader's analysis of the density", "program": "our DFT code", "known_error": "In our tests on over 100 crystals, our DFT code's and VASP's mean charges of an element differed by 0.01 e in the median, and by about 0.3 e at most, in perchlorates, where our DFT code's match a calculation with all the electrons."}, "notes": ["Sites are numbered by element in the order of the structure's list, and are given only where an element's atoms differ by 0.05 e or more.", "A Bader charge is not an oxidation state: in a salt it's usually smaller, and in an alloy it also counts how the atoms share the space.", "Our own script averages the atoms' charges, and gives any maximum of the density on a bond between two like atoms of a non-metal or metalloid to those atoms.", "Electrons between the atoms, as in an electride, count as an atom's unless the density has a maximum there.", "The remaining notes are on the crystal's structure and ground state.", "Without a U, r²SCAN can turn an insulating oxide or halide with moments into a metal.", "r²SCAN can give a metal moments that are too large, or that the real one lacks, and can choose the wrong order."], "caution": "The crystal's structure or ground state is in some doubt; see the notes after the results.", "structure": {"cell": {"a": 3.905, "c": 20.404}, "sites": [["Sr", "2a", 0, 0, 0], ["Sr", "2a", 0, 0, 0.1835], ["Sr", "2a", 0, 0, 0.3689], ["Rh", "2a", 0, 0, 0.7819], ["Ti", "2a", 0, 0, 0.5863], ["O", "2a", 0, 0, 0.4908], ["O", "2a", 0, 0, 0.6828], ["O", "2a", 0, 0, 0.8808], ["O", "4b", 0, 0.5, 0.0874], ["O", "4b", 0, 0.5, 0.2801]], "relaxed_in": "r²SCAN", "starting_structure": "a calculated one, made by putting other elements into a structure from the Materials Project or the Crystallography Open Database and relaxing it with the learned potential PET-OMat"}, "values": {"mean_charges_e": {"Sr": 1.61, "Rh": 1.64, "Ti": 2.32, "O": -1.26}, "charges_of_unlike_sites_e": {"O1": -1.39, "O2": -1.24, "O3": -1.29, "O4": -1.33, "O5": -1.1}, "mean_basin_volumes_Å3": {"Sr": 16.1, "Rh": 10.2, "Ti": 6.7, "O": 12.9}}, "ground_state": {"method": "r²SCAN", "program": "our DFT code", "energy_above_hull_meV_per_atom": 13, "magnetic_order": "ferromagnetic", "kind_of_order_is_decided_in_this_method": false}, "notes_on_the_results": {"notes": ["The remaining notes are on the crystal's structure and ground state.", "The magnetic order is undecided, since the lowest states are too close to rank with confidence.", "The ground state leaves out spin–orbit coupling, which is strong on Rh, and can change or remove the moments, and with them the order and any gap."]}, "run_times": {"this_property": ["Our DFT code, r²SCAN single point with Bader charges (12 atoms, 784 k-points, spin-polarised): 39 s on 16 vCPUs (AMD EPYC)."]}}